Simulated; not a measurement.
{"formula": "SnSe2", "space_group": "R-3m", "property": "quasiparticle band gap", "method": {"name": "G₀W₀ from r²SCAN, without phonons or spin–orbit coupling, but for the values that name the coupling", "program": "dft", "known_error": "In our tests on 16 semiconductors with heavy atoms, none an oxide, G₀W₀ from r²SCAN missed the measured band gap by 0.2 eV on average without spin–orbit coupling, and by 0.13 with it."}, "notes": ["For the gap with spin–orbit coupling, each band edge is moved as the coupling moves it in r²SCAN.", "The DFT code gives the quasiparticle levels, and our own scripts extrapolate them in plane waves and k-points and interpolate them onto a denser mesh of k-points.", "Coordinates of k are in the reciprocal axes of the conventional cell."], "structure": {"cell": {"a": 3.824, "c": 19.029}, "sites": [["Sn", "3a", 0, 0, 0], ["Se", "6c", 0, 0, 0.2506]], "relaxed_in": "r²SCAN+rVV10", "starting_structure": "a calculated one from the Alexandria database"}, "values": {"band_gap_eV": 1.15, "gap_type": "indirect", "valence_top_at": "near k = (0.14, 0.14, 0)", "conduction_bottom_at": "zone-boundary point k = (0, 0.5, 1)", "least_direct_gap_eV": 1.44, "least_direct_gap_at": "zone-boundary point k = (0, 0.5, 1)", "numerical_error_eV": 0.11, "quasiparticle_weight_at_valence_top": 0.75, "quasiparticle_weight_at_conduction_bottom": 0.78, "gap_between_the_same_states_in_r²SCAN_eV": 0.59, "gap_between_the_same_states_with_bare_exchange_eV": 5.6, "band_gap_with_spin_orbit_eV": 1.15, "least_direct_gap_with_spin_orbit_eV": 1.36}, "measured": ["Measured on SnSe2 (phase not stated): band gap 1.0 eV (single crystal, indirect, forbidden transitions, optical absorption).", "Measured on SnSe2 (trigonal, P-3m1): band gap 0.97 eV (indirect).", "Measured on SnSe2 (P-3m1): band gap 1.23 eV (piezoreflectance and absorption).", "Measured on SnSe2 (CdI2 type (C6), P-3m1): smallest direct gap 1.62 eV (direct transition, optical absorption).", "Measured on SnSe2 (CdI2 type, P-3m1): smallest direct gap 1.62 eV (single crystal, 300 K, forbidden direct transitions, optical absorption edge).", "Measured on SnSe2 (phase not stated): smallest direct gap 1.97 eV (single crystal, 77 K, allowed direct transitions, n-type, optical absorption)."], "ground_state": {"method": "r²SCAN+rVV10", "program": "dft", "energy_above_hull_meV_per_atom": 6, "band_gap_eV": 0.55, "band_gap_with_spin_orbit_eV": 0.56, "magnetic_order": "none"}, "notes_on_the_results": {"notes": ["G₀W₀ starts from r²SCAN without rVV10, whose gap on this structure is 0.58 eV.", "On 196 k-points, with the screening and the empty bands cut off at 100 eV, G₀W₀'s gap is an unconverged 1.06 eV. Extrapolating the mesh, from 128 and 196 points, changes that by −0.02 eV. Extrapolating the basis, by runs with harder PAW files and cutoffs of up to 400 eV on a coarser mesh, and by a remainder that is fitted to higher cutoffs in small cells, changes it by +0.11 eV. An edge lies between the mesh's points, where the correction is interpolated. The numerical error is about ±0.11 eV, mostly from carrying the basis's effect from the coarser mesh to the edge states.", "Spin–orbit coupling changes r²SCAN's gap by under 0.02 eV.", "The remaining notes are on the crystal's structure and ground state.", "The crystal's relaxation began in space group C2/m with 3 atoms in the primitive cell, and ended within 0.03 Å of the higher symmetry of space group R-3m.", "The crystal lies 6 meV per atom above another structure of this formula, a measured one (COD 1548807) in space group P-3m1."]}, "run_times": {"this_property": ["G₀W₀@r²SCAN quasiparticle energies with their ground state, 6 runs (3 atoms): from 6 s (4 k-points, 205 bands, 100 eV screening cutoff) to 30 s (196 k-points, 205 bands, 100 eV screening cutoff) on 4 vCPUs (AMD EPYC), summing to 91 s.", "r²SCAN+rVV10 single point with band energies, 2 runs (3 atoms, 256 k-points): 6 s (bands at 42 k-points) and 6 s (bands at 2 k-points) on 4 vCPUs (AMD EPYC).", "r²SCAN single point, 2 runs (3 atoms): 5 s (108 k-points) and 6 s (500 k-points) on 4 vCPUs (AMD EPYC).", "r²SCAN single point with band energies, 3 runs (3 atoms, 256 k-points): from 5 s (bands at 24 k-points) to 8 s (bands at 155 k-points) on 4 vCPUs (AMD EPYC), summing to 19 s.", "r²SCAN+SOC single point with band energies (3 atoms, 196 k-points, with a search for the band edges over many further k-points): 14 s on 4 vCPUs (AMD EPYC).", "Together these used 9.8 vCPU-minutes."]}}